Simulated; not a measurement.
{"formula": "Lu2O3", "space_group": "P-3m1", "property": "phonon spectrum", "method": {"name": "harmonic phonons by finite displacements in r²SCAN", "program": "The DFT code for the forces and phonopy 4.13 for the interpolation, with our own scripts for the force constants and sums", "known_error": "In our tests of r²SCAN on insulators without moments, the highest optical frequency at Γ, without any longitudinal shift, was typically 1.3% from the measured one (91 crystals) and the entropy at 298 K 1.2% (62), with nine in ten within about 6 and 4%, but one soft polar mode was 30% too low."}, "notes": ["The force constants are from frozen waves at 13 distinct wavevectors, on a superlattice that is at least 14 Å across.", "The LO–TO splitting is from Born charges and ε∞ found by perturbation theory with r²SCAN.", "The optical frequencies at Γ are without the shift of the longitudinal modes.", "The sums over the modes are given whether or not the crystal survives to each temperature, and leave out anharmonicity and thermal expansion.", "An instability between the calculated wavevectors could be missed, as could a weak one to a uniform strain.", "The Debye temperature is that of a Debye spectrum with the same mean frequency, and can lie far from the usual one, which rests on the sound waves.", "The dispersion's lines are in the reciprocal axes of the conventional cell, and run from Γ up to the wave that doubles the primitive cell. A point with * is interpolated, which is least sure for the lowest branches, and can make a real mode imaginary. At ζ = 0 the longitudinal modes have their shift for that direction.", "The remaining notes are on the crystal's structure and ground state.", "The gap in r²SCAN is typically 20 to 30% too narrow, by our tests."], "caution": "The crystal's structure or ground state is in some doubt; see the notes after the results.", "values": {"has_imaginary_modes": false, "highest_frequency_cm-1": 638, "optical_frequencies_at_gamma_cm-1": [103, 103, 181, 213, 213, 234, 484, 484, 499, 501, 537, 537], "highest_longitudinal_frequency_at_gamma_cm-1": 638, "frequencies_at_zone_boundary_cm-1": {"A": [59, 59, 93, 93, 108, 136, 219, 219, 472, 476, 476, 503, 542, 542, 547], "L": [61, 92, 104, 119, 128, 226, 266, 267, 314, 404, 428, 436, 542, 579, 627], "M": [77, 107, 110, 115, 154, 215, 246, 269, 351, 358, 436, 454, 542, 591, 614]}, "dispersion_cm-1": {"(ζ, 0, 0)": {"ζ = 0": [0, 0, 0, 103, 103, 181, 213, 234, 345, 484, 499, 501, 537, 537, 638], "ζ = 1/8*": [32, 35, 69, 103, 116, 177, 222, 251, 337, 452, 479, 493, 537, 569, 634], "ζ = 1/4": [56, 66, 108, 111, 152, 167, 241, 289, 314, 393, 461, 478, 540, 590, 626], "ζ = 3/8*": [71, 89, 114, 121, 155, 196, 260, 268, 333, 366, 442, 461, 543, 594, 617], "ζ = 1/2": [77, 107, 110, 115, 154, 215, 246, 269, 351, 358, 436, 454, 542, 591, 614]}, "(ζ, ζ, 0)": {"ζ = 0": [0, 0, 0, 103, 103, 181, 213, 234, 345, 484, 499, 501, 537, 537, 638], "ζ = 1/6*": [49, 82, 109, 133, 145, 166, 251, 304, 304, 378, 463, 471, 539, 594, 619], "ζ = 1/4": [71, 93, 113, 147, 151, 187, 259, 268, 333, 378, 446, 447, 551, 596, 602], "ζ = 1/3*": [78, 101, 101, 154, 154, 185, 256, 256, 338, 415, 415, 442, 559, 594, 594], "ζ = 1/2": [77, 107, 110, 115, 154, 215, 246, 269, 351, 358, 436, 454, 542, 591, 614]}, "(0, 0, ζ)": {"ζ = 0": [0, 0, 0, 103, 103, 181, 213, 213, 475, 484, 484, 499, 537, 537, 545], "ζ = 1/8*": [21, 21, 32, 102, 102, 177, 214, 214, 474, 483, 483, 500, 538, 538, 546], "ζ = 1/4": [40, 40, 63, 99, 99, 166, 216, 216, 473, 480, 480, 501, 539, 539, 546], "ζ = 3/8*": [54, 54, 91, 95, 95, 149, 218, 218, 472, 477, 477, 502, 541, 541, 547], "ζ = 1/2": [59, 59, 93, 93, 108, 136, 219, 219, 472, 476, 476, 503, 542, 542, 547]}}, "density_of_states": {"bin_width_cm-1": 40, "percent_of_modes": [1, 7, 16, 10, 5, 4, 10, 4, 3, 4, 6, 9, 2, 7, 7, 6]}, "mean_frequency_cm-1": 306, "mean_frequency_by_element_cm-1": {"Lu": 136, "O": 420}, "debye_temperature_of_the_mean_frequency_K": 588, "widest_gap_cm-1": 0, "zero_point_energy_meV_per_atom": 57.0, "vibrational_free_energy_meV_per_atom": {"50 K": 57, "100 K": 54, "200 K": 42, "298 K": 21, "600 K": -80, "1000 K": -270}, "vibrational_entropy_J_per_K_mol_atoms": {"50 K": 2.3, "100 K": 7.3, "200 K": 16.4, "298 K": 23.8, "600 K": 39.2, "1000 K": 51.5}, "isochoric_heat_capacity_J_per_K_mol_atoms": {"50 K": 4.6, "100 K": 9.8, "200 K": 16.7, "298 K": 20.2, "600 K": 23.5, "1000 K": 24.4}, "isochoric_specific_heat_at_298_K_J_per_g_K": 0.253, "mean_on_site_force_constant_N_per_m": {"Lu": 260, "O": 186}, "rms_displacement_along_one_axis_at_298_K_Å": {"Lu": 0.071, "O": 0.087}, "rms_displacement_along_one_axis_at_0_K_Å": {"Lu": 0.03, "O": 0.056}, "rms_displacement_by_axis_at_298_K_Å": {"Lu": {"c": 0.068, "perpendicular to c": 0.073}, "O": {"c": 0.084, "perpendicular to c": 0.088}}}, "measured": ["Measured on Lu2O3 (Mn2O3 type, Ia-3): Debye temperature 376.1 K (polycrystal, 293 K, from elastic constants, 96% dense).", "Measured on Lu2O3 (Ia-3): heat capacity 101.8 J/(mol K) (298.15 K).", "Measured on Lu2O3 (Ia-3): heat capacity 101.8 J/(mol K) (298.15 K, evaluated compilation).", "Measured on Lu2O3 (Ia-3): highest zone-centre phonon 612 cm⁻¹ (Raman).", "Measured on Lu2O3 (Ia-3): standard entropy 109.96 J/(mol K) (298.15 K).", "Measured on Lu2O3 (Ia-3): standard entropy 26 cal/(mol K)."], "structure": {"cell": {"a": 3.566, "c": 5.756}, "sites": [["Lu", "2d", "1/3", "2/3", 0.2494], ["O", "1a", 0, 0, 0], ["O", "2d", "1/3", "2/3", 0.6461]], "relaxed_in": "r²SCAN", "starting_structure": "a calculated one from the Materials Project"}, "ground_state": {"method": "r²SCAN", "program": "dft", "energy_above_hull_meV_per_atom": 81, "magnetic_order": "none"}, "notes_on_the_results": {"notes": ["The zone's boundary is listed only where a wave doubles the cell. The softest mode there has 94% of its kinetic energy on Lu, and moves the atoms mostly perpendicular to c. Lu moves furthest.", "The spectrum has no gap wider than 6 cm⁻¹.", "The remaining notes are on the crystal's structure and ground state.", "The crystal lies 81 meV per atom above another structure of this formula, a measured one (COD 1537844) in space group Ia-3."]}, "run_times": {"this_property": ["r²SCAN single point, 66 runs: from 8 s (5 atoms, 192 k-points) to 90 s (20 atoms, 48 k-points) on 4 vCPUs (Intel Xeon), summing to 52 min.", "r²SCAN DFPT permittivity and Born charges with their ground state (5 atoms, 196 k-points, further k-points of its own for the field's response): 14 s on 4 vCPUs (Intel Xeon).", "phonopy, phonon spectrum and thermal properties from given force constants (5 atoms): 3 s on 4 vCPUs (AMD EPYC).", "phonopy, phonon density of states from given force constants (5 atoms): 3 s on 4 vCPUs (AMD EPYC).", "phonopy, phonon dispersion from given force constants (5 atoms): 2 s on 4 vCPUs (AMD EPYC).", "Together these used 3.5 vCPU-hours."]}}